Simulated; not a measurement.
{"series": "Guests making the same hops into vacancies of amorphous Co₅₀Zr₅₀: hop 4, between sites of Co", "what_changes": "the guest", "about": "These values are gathered from the members' own records, and the series may have further members that aren't given here. A pair of members is compared in the methods that have both. The methods disagree on it if two put it in opposite orders, each by more than any stated margin, and it's otherwise too close to tell if one is within that margin. Signs are counted likewise. A percentage is null where the mean size is within the margin. Agreement between methods doesn't show that they're right.", "quantities": [{"quantity": "the energy of putting the guest on that site, against both elements, in eV", "methods_and_checks": ["Plane-wave PAW DFT, on paths that a learned potential proposed, in cells of 100 to 120 atoms that learned potentials quenched. The other methods are single points on them, and PBEsol's and RPBE's are scaled to their own volumes. This missed its check. In 14 cases in glasses of metals alone, changes between guests in the main method's mean activation over the host's own atom were set against those in measured activation energies of diffusion (Hahn et al., 1987; Dörner and Mehrer, 1991; Sharma et al., 1994; Faupel et al., 2003). They were off by a mean of 0.28 eV, or 99% of their measured size, and 3 of the 6 over 0.3 eV had the right sign. No barrier, binding, substitution energy or vacancy's energy was checked by itself. Sites differ, and one guest's barriers in one host scatter by a median 60% of their mean."], "members": [{"member": "Li"}, {"member": "Be"}, {"member": "B"}, {"member": "Na"}, {"member": "Mg"}, {"member": "Al"}, {"member": "Si"}, {"member": "P"}, {"member": "K"}, {"member": "Ti"}, {"member": "V"}, {"member": "Cr"}, {"member": "Mn"}, {"member": "Ni"}, {"member": "Cu"}, {"member": "Zn"}, {"member": "Ga"}, {"member": "Ge"}, {"member": "Y"}, {"member": "Zr"}, {"member": "Nb"}, {"member": "Mo"}, {"member": "Ru"}, {"member": "Rh"}, {"member": "Pd"}, {"member": "Ag"}, {"member": "In"}, {"member": "Sn"}, {"member": "Sb"}, {"member": "La"}, {"member": "Hf"}, {"member": "Ta"}, {"member": "Re"}, {"member": "Ir"}, {"member": "Pt"}, {"member": "Au"}, {"member": "Bi"}]}, {"quantity": "the guest's binding to the vacancy, positive where they attract, in eV", "methods_and_checks": ["Plane-wave PAW DFT, on paths that a learned potential proposed, in cells of 100 to 120 atoms that learned potentials quenched. The other methods are single points on them, and PBEsol's and RPBE's are scaled to their own volumes. This missed its check. In 14 cases in glasses of metals alone, changes between guests in the main method's mean activation over the host's own atom were set against those in measured activation energies of diffusion (Hahn et al., 1987; Dörner and Mehrer, 1991; Sharma et al., 1994; Faupel et al., 2003). They were off by a mean of 0.28 eV, or 99% of their measured size, and 3 of the 6 over 0.3 eV had the right sign. No barrier, binding, substitution energy or vacancy's energy was checked by itself. Sites differ, and one guest's barriers in one host scatter by a median 60% of their mean."], "members": [{"member": "Li"}, {"member": "Be"}, {"member": "B"}, {"member": "Na"}, {"member": "Mg"}, {"member": "Al"}, {"member": "Si"}, {"member": "P"}, {"member": "K"}, {"member": "Ti"}, {"member": "V"}, {"member": "Cr"}, {"member": "Mn"}, {"member": "Ni"}, {"member": "Cu"}, {"member": "Zn"}, {"member": "Ga"}, {"member": "Ge"}, {"member": "Y"}, {"member": "Zr"}, {"member": "Nb"}, {"member": "Mo"}, {"member": "Ru"}, {"member": "Rh"}, {"member": "Pd"}, {"member": "Ag"}, {"member": "In"}, {"member": "Sn"}, {"member": "Sb"}, {"member": "La"}, {"member": "Hf"}, {"member": "Ta"}, {"member": "Re"}, {"member": "Ir"}, {"member": "Pt"}, {"member": "Au"}, {"member": "Bi"}]}, {"quantity": "the hop's barrier, in eV", "methods_and_checks": ["Plane-wave PAW DFT, on paths that a learned potential proposed, in cells of 100 to 120 atoms that learned potentials quenched. The other methods are single points on them, and PBEsol's and RPBE's are scaled to their own volumes. This missed its check. In 14 cases in glasses of metals alone, changes between guests in the main method's mean activation over the host's own atom were set against those in measured activation energies of diffusion (Hahn et al., 1987; Dörner and Mehrer, 1991; Sharma et al., 1994; Faupel et al., 2003). They were off by a mean of 0.28 eV, or 99% of their measured size, and 3 of the 6 over 0.3 eV had the right sign. No barrier, binding, substitution energy or vacancy's energy was checked by itself. Sites differ, and one guest's barriers in one host scatter by a median 60% of their mean."], "members": [{"member": "Li"}, {"member": "Be"}, {"member": "B"}, {"member": "Na"}, {"member": "Mg"}, {"member": "Al"}, {"member": "Si"}, {"member": "P"}, {"member": "K"}, {"member": "Ti"}, {"member": "V"}, {"member": "Cr"}, {"member": "Mn"}, {"member": "Co"}, {"member": "Ni"}, {"member": "Cu"}, {"member": "Zn"}, {"member": "Ga"}, {"member": "Ge"}, {"member": "Y"}, {"member": "Zr"}, {"member": "Nb"}, {"member": "Mo"}, {"member": "Ru"}, {"member": "Rh"}, {"member": "Pd"}, {"member": "Ag"}, {"member": "In"}, {"member": "Sn"}, {"member": "Sb"}, {"member": "La"}, {"member": "Hf"}, {"member": "Ta"}, {"member": "Re"}, {"member": "Ir"}, {"member": "Pt"}, {"member": "Au"}, {"member": "Bi"}]}, {"quantity": "the energy of forming the vacancy beside the guest and making the hop, over that for the host's own atom, in eV", "methods_and_checks": ["Plane-wave PAW DFT, on paths that a learned potential proposed, in cells of 100 to 120 atoms that learned potentials quenched. The other methods are single points on them, and PBEsol's and RPBE's are scaled to their own volumes. This missed its check. In 14 cases in glasses of metals alone, changes between guests in the main method's mean activation over the host's own atom were set against those in measured activation energies of diffusion (Hahn et al., 1987; Dörner and Mehrer, 1991; Sharma et al., 1994; Faupel et al., 2003). They were off by a mean of 0.28 eV, or 99% of their measured size, and 3 of the 6 over 0.3 eV had the right sign. No barrier, binding, substitution energy or vacancy's energy was checked by itself. Sites differ, and one guest's barriers in one host scatter by a median 60% of their mean."], "members": [{"member": "Li"}, {"member": "Be"}, {"member": "B"}, {"member": "Na"}, {"member": "Mg"}, {"member": "Al"}, {"member": "Si"}, {"member": "P"}, {"member": "K"}, {"member": "Ti"}, {"member": "V"}, {"member": "Cr"}, {"member": "Mn"}, {"member": "Ni"}, {"member": "Cu"}, {"member": "Zn"}, {"member": "Ga"}, {"member": "Ge"}, {"member": "Y"}, {"member": "Zr"}, {"member": "Nb"}, {"member": "Mo"}, {"member": "Ru"}, {"member": "Rh"}, {"member": "Pd"}, {"member": "Ag"}, {"member": "In"}, {"member": "Sn"}, {"member": "Sb"}, {"member": "La"}, {"member": "Hf"}, {"member": "Ta"}, {"member": "Re"}, {"member": "Ir"}, {"member": "Pt"}, {"member": "Au"}, {"member": "Bi"}]}]}